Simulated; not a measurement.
{"formula": "C11H16N2O4S", "space_group": "P2_1", "property": "relaxed structure and formation energy", "method": {"name": "r²SCAN+rVV10", "program": "dft", "known_error": "On molecular and organic crystals with hydrogen in our tests, none with a Hubbard U, it put 14 formation energies 0.1 eV per atom below their measured enthalpies, and made volumes 5% too small, on average. Its competing phases and elements may have used any of our builds. Put on one zero, their energies agreed within 0.13 meV per atom in nine of ten, but about one magnetic run in fifty ended in another state."}, "notes": ["The hull is built from a list of measured and predicted phases of these elements, in the same method. Most of those were relaxed by a learned potential and then loosely by DFT, which in a few left the potential's cell as it was.", "The formation energy leaves out zero-point energy, which matters with so much hydrogen, and in our tests those of compounds rich in N–H bonds lay 0.06 to 0.19 eV per atom below their measured enthalpies.", "The cohesive energy is relative to free atoms, and not to free molecules.", "An organic compound can lie far above the hull and still keep, since its bonds change only over high barriers.", "The groups are judged by their atoms' distances, and leave out bonds to metals.", "A label such as C1 counts that element's sites, in the structure's order.", "The formation energy is relative to graphite, H₂ molecules, O₂ molecules, N₂ molecules and orthorhombic S₈.", "Our list of phases has no other structure of this formula, so none was compared.", "In a crystal of molecules, the gap in r²SCAN+rVV10 was typically 35 to 45% narrower than by G₀W₀ in our tests."], "caution": "Some of these results are doubtful; see the notes after them.", "values": {"formation_energy_eV_per_atom": -0.284, "energy_above_hull_meV_per_atom": 215, "cohesive_energy_eV_per_atom": 4.58, "band_gap_eV": 2.75, "gap_is_direct": true, "least_direct_gap_eV": 2.75, "density_g_per_cm3": 1.43, "volume_Å3_per_atom": 9.29, "magnetic_order": "none", "covalent_groups_of_non_metals_per_formula_unit": {"C11H16N2O4S": 1}, "dimensions_of_bonding": 0, "is_polar": true, "nearest_neighbours_Å": {"H–N": 1.02, "C–H": 1.09, "C–O": 1.22, "C–N": 1.32, "C–S": 1.8}, "neighbours": {"C1": "1 O at 1.24 Å, 1 N at 1.33 Å (O–C–N 123°) and 1 C at 1.52 Å", "C2": "1 H at 1.09 Å, 1 N at 1.45 Å and 2 C at 1.52 and 1.54 Å", "C3": "1 N at 1.32 Å and 2 C at 1.41 and 1.47 Å", "C4, C5 and C6": "1 O at 1.22 to 1.30 Å and 2 C at 1.41 to 1.51 Å", "C7": "2 H at 1.09 and 1.10 Å (108° apart) and 2 C at 1.52 and 1.54 Å (C–C–C 112°)", "C8": "3 H at 1.09 Å and 1 C at 1.51 Å", "C9": "2 H at 1.09 Å (108° apart), 1 C at 1.52 Å and 1 S at 1.81 Å (C–C–S 113°)", "C10": "2 H at 1.09 Å (109° apart), 1 O at 1.47 Å and 1 C at 1.51 Å (O–C–C 110°)", "C11": "3 H at 1.09 Å and 1 S at 1.80 Å", "H1": "1 N at 1.03 Å, facing 1 O at 1.74 Å (N–H···O 167°)", "H2 and H4": "1 N at 1.02 Å, facing 1 O at 1.91 Å (N–H···O 163 to 174°)", "H3, H5, H6, H7, H8, H9, H10, H11, H12, H13, H14, H15 and H16": "1 C at 1.09 to 1.10 Å", "O1, O2 and O4": "1 C at 1.22 to 1.24 Å", "O3": "2 C at 1.30 and 1.47 Å (115° apart)", "N1": "1 H at 1.03 Å and 2 C at 1.32 and 1.45 Å (C–N–C 124°)", "N2": "2 H at 1.02 Å (120° apart) and 1 C at 1.33 Å", "S": "2 C at 1.80 and 1.81 Å (101° apart)"}, "lowest_mixture_of_other_formulas": [{"formula": "H2O", "space_group": "R-3", "share_of_atoms": 0.353, "formation_energy_eV_per_atom": -1.067, "structure_is_from": "the Materials Project"}, {"formula": "(NH4)2S", "space_group": "Fm-3m", "share_of_atoms": 0.324, "formation_energy_eV_per_atom": -0.377, "structure_is_from": "OQMD"}, {"formula": "C", "share_of_atoms": 0.324}], "energy_above_that_mixture_meV_per_atom": 215}, "structure": {"cell": {"a": 9.273, "b": 7.127, "c": 9.828, "beta": 103.47}, "sites": [["C", "2a", 0.0456, -0.0191, 0.3738], ["C", "2a", 0.0893, 0.1422, 0.29], ["C", "2a", 0.1042, 0.859, 0.8278], ["C", "2a", 0.1326, 0.8151, 0.9784], ["C", "2a", 0.2139, 1, 0.8545], ["C", "2a", 0.2551, 0.9604, 0.0051], ["C", "2a", 0.2468, 0.2016, 0.3653], ["C", "2a", 0.288, 0.4193, 0.8842], ["C", "2a", 0.3017, 0.3682, 0.2952], ["C", "2a", 0.3646, 0.2571, 0.8324], ["C", "2a", 0.4044, 0.7542, 0.6606], ["H", "2a", 0.0122, 0.862, 0.6191], ["H", "2a", 0.0447, 0.7011, 0.3946], ["H", "2a", 0.086, 0.0994, 0.1826], ["H", "2a", 0.094, 0.78, 0.2412], ["H", "2a", 0.2176, 0.3719, 0.9523], ["H", "2a", 0.2317, 0.4912, 0.2959], ["H", "2a", 0.2473, 0.236, 0.474], ["H", "2a", 0.2203, 0.497, 0.7966], ["H", "2a", 0.3009, 0.336, 0.1864], ["H", "2a", 0.32, 0.0815, 0.3663], ["H", "2a", 0.2892, 0.7868, 0.6113], ["H", "2a", 0.3717, 0.5146, 0.9434], ["H", "2a", 0.4449, 0.189, 0.9166], ["H", "2a", 0.4193, 0.296, 0.7499], ["H", "2a", 0.4333, 0.6202, 0.6203], ["H", "2a", 0.4185, 0.7452, 0.7736], ["O", "2a", 0.0034, 0.5162, 0.5214], ["O", "2a", 0.0769, 0.7101, 0.0506], ["O", "2a", 0.2545, 0.1158, 0.7677], ["O", "2a", 0.3461, 1.0171, 0.1074], ["N", "2a", 0.0135, 0.7971, 0.7132], ["N", "2a", 0.071, 0.8078, 0.3358], ["S", "2a", 0.4856, 0.4434, 0.3834]], "relaxed_in": "r²SCAN+rVV10", "before_relaxation": {"source": "a measured one from the Crystallography Open Database", "space_group": "P2_1", "cell": {"a": 9.581, "b": 7.396, "c": 9.935, "beta": 103.36}, "sites": [["C", "2a", 0.0512, 0, 0.3826], ["C", "2a", 0.0937, 0.1536, 0.3005], ["C", "2a", 0.0968, 0.846, 0.8304], ["C", "2a", 0.1177, 0.7877, 0.9753], ["C", "2a", 0.2046, 0.976, 0.8679], ["C", "2a", 0.2355, 0.9256, 0.0141], ["C", "2a", 0.2446, 0.2215, 0.3733], ["C", "2a", 0.2939, 0.3966, 0.8787], ["C", "2a", 0.2972, 0.3697, 0.2933], ["C", "2a", 0.3579, 0.2275, 0.8579], ["C", "2a", 0.4217, 0.7573, 0.6626], ["H", "2a", 0.0149, 0.8605, 0.6388], ["H", "2a", 0.0563, 0.7447, 0.3938], ["H", "2a", 0.0958, 0.11, 0.2078], ["H", "2a", 0.1134, 0.8167, 0.2772], ["H", "2a", 0.2136, 0.3758, 0.9193], ["H", "2a", 0.2319, 0.4715, 0.2849], ["H", "2a", 0.2423, 0.2662, 0.4646], ["H", "2a", 0.2618, 0.4568, 0.7915], ["H", "2a", 0.295, 0.3262, 0.2007], ["H", "2a", 0.3115, 0.1211, 0.385], ["H", "2a", 0.3213, 0.7843, 0.6319], ["H", "2a", 0.3632, 0.4707, 0.9395], ["H", "2a", 0.4086, 0.179, 0.9464], ["H", "2a", 0.4268, 0.2458, 0.8014], ["H", "2a", 0.4444, 0.6534, 0.6139], ["H", "2a", 0.444, 0.7327, 0.7601], ["O", "2a", 0.0016, 0.5313, 0.5177], ["O", "2a", 0.0612, 0.6829, 0.0381], ["O", "2a", 0.2475, 0.0975, 0.7891], ["O", "2a", 0.316, 0.9733, 0.1222], ["N", "2a", 0.0101, 0.8008, 0.7119], ["N", "2a", 0.0765, 0.8349, 0.3471], ["S", "2a", 0.4755, 0.4463, 0.3709]]}}, "measured": ["Measured at 294 K: a = 9.581 Å, b = 7.396 Å, c = 9.935 Å and β = 103.36° (Acta Crystallographica E, 2006; COD 2208514). The relaxed volume is 7.8% smaller. In the measured cell, the relaxed fractional coordinates put the farthest atom 0.61 Å from its measured place. One C atom's nearest O in the measured crystal lies at 1.20 Å, and in the relaxed one those two lie 1.23 Å apart. Either the calculation or the measurement may be at fault, since published coordinates are often much less sure than the cell."], "notes_on_the_results": {"notes": ["DFT reaches this structure both by itself and after a learned potential has taken the relaxation's first steps. No distortion of lower symmetry was looked for, except any that an order of spins or orbitals brings, so the crystal may be unstable against one.", "The crystal's relaxation moved far from the starting structure.", "Its volume ends 8% smaller than in the measured structure from which it began. The calculation leaves out thermal and zero-point expansion.", "The strongest bonds, judged by their lengths, form separate C₁₁H₁₆O₄N₂S groups, and the shortest contact between those is H–O at 1.74 Å. Between atoms other than H it is O–N at 2.76 Å.", "No moments survive from a start with parallel spins.", "The band gap is direct, at Γ."]}, "run_times": {"relaxation_and_ground_state": ["The learned potential PET-MAD, first guess at the structure, which DFT may not use (68 atoms): 61 s on 4 vCPUs (AMD EPYC).", "r²SCAN+rVV10 single point, 2 runs (68 atoms, 18 k-points, spin-polarised): 15 to 17 s each on 16 vCPUs (AMD EPYC).", "r²SCAN+rVV10 relaxation, 3 runs (68 atoms): from 20 s (60 k-points, 2 steps) to 34 s (18 k-points, 17 steps) on 16 vCPUs (AMD EPYC), summing to 87 s.", "r²SCAN+rVV10 single point with band energies, 2 runs (68 atoms, 18 k-points): 10 s (bands at 5 k-points) and 31 s (bands at 68 k-points) on 16 vCPUs (AMD EPYC).", "Together these used 47 vCPU-minutes."]}}